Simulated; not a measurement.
{"formula": "C14H18Cl2CrN2", "space_group": "P-1", "property": "orbital make-up of the electronic states", "method": {"name": "r²SCAN+rVV10, with Löwdin's projections of the states", "program": "our DFT code", "known_error": "In our tests on 61 crystals, our DFT code and VASP agreed within 0.05 eV on a centre and 1 point on a share nine times in ten, but another choice of orbitals often changes a share by 10 to 60% of itself, and typically moves a centre by 0.1 eV, or by 0.3 for an early metal's d and 0.7 for a metal's p."}, "notes": ["Our DFT code projects the states on free atoms' orbitals, made orthogonal by Löwdin's method, and our own script averages over energy, so counts and shares are approximate.", "A shell's centre is the mean energy of the middle 80% of its filled states, over all its element's atoms, and its marks are the means around their 10% and 90% points. Its count includes its share of the bonds, so a formally empty shell has one too.", "Energies are from the valence-band top, and states are counted down to −12 eV. A shell may have gaps between its marks, so its centre is a mean and needn't be a level. Weight in a distant band can pull a mark far out, and the centre too.", "The shares of the highest filled and the lowest empty state are means over any states that are degenerate with them. Those within 0.3 eV can differ, since a flatter band nearby can outweigh that state.", "The rest of the states lies in shells that aren't named, such as most elements' outer s, or in no orbital, as between the atoms. Most metals' empty p shells aren't projected on, so their neighbours' counts and shares take in part of that weight.", "The remaining notes are on the crystal's structure and ground state.", "Without a U, the gap in r²SCAN+rVV10 of a compound with moments on an open d shell can be several times too narrow.", "r²SCAN+rVV10 can choose the wrong magnetic order, or give one to a crystal that really has none."], "caution": "Some of these results are doubtful; see the notes after them.", "values": {"filled_shells": {"N 2p": {"electrons_per_atom": 3.6, "centre_eV": -5.62, "lower_mark_eV": -11.0, "upper_mark_eV": -2.7}, "H 1s": {"electrons_per_atom": 0.7, "centre_eV": -6.11, "lower_mark_eV": -9.8, "upper_mark_eV": -4.2}, "Cr 3d": {"electrons_per_atom": 4.5, "centre_eV": -0.88, "lower_mark_eV": -3.8, "upper_mark_eV": 0.0}, "C 2p": {"electrons_per_atom": 2.8, "centre_eV": -5.76, "lower_mark_eV": -9.5, "upper_mark_eV": -2.4}, "Cl 3p": {"electrons_per_atom": 5.6, "centre_eV": -2.53, "lower_mark_eV": -3.6, "upper_mark_eV": -1.7}}, "shares_within_0.3_eV_of_the_valence_band_top_percent": {"Cr 3d": 80, "Cl 3p": 11, "C 2p": 1, "H 1s": 1, "the rest": 6}, "shares_within_0.3_eV_of_the_conduction_band_bottom_percent": {"C 2p": 63, "N 2p": 20, "Cr 3d": 7, "H 1s": 5, "Cl 3p": 2, "the rest": 5}, "shares_of_the_highest_filled_state_percent": {"Cr 3d": 76, "Cl 3p": 21, "the rest": 1}, "shares_of_the_lowest_empty_state_percent": {"C 2p": 61, "N 2p": 19, "Cr 3d": 12, "H 1s": 3, "Cl 3p": 2, "the rest": 4}, "other_spins_edge_below_the_valence_band_top_eV": 1.4, "other_spins_edge_above_the_conduction_band_bottom_eV": 0.11, "top_and_bottom_have_opposite_spins": true}, "structure": {"cell": {"a": 7.701, "b": 7.515, "c": 7.814, "alpha": 115.39, "beta": 112.55, "gamma": 94.75}, "sites": [["N", "2i", 0.2792, 0.1092, 0.2619], ["H", "2i", 0.0479, 0.2386, 0.4658], ["H", "2i", 0.0732, 0.3771, 0.337], ["H", "2i", 0.1944, 0.6558, 0.2709], ["H", "2i", 0.2049, 0.4954, 0.6189], ["H", "2i", 0.2584, 0.7111, 0.0026], ["H", "2i", 0.2748, 0.9638, 0.6206], ["H", "2i", 0.2944, 0.8691, 0.8966], ["H", "2i", 0.4621, 0.5081, 0.2276], ["H", "2i", 0.4925, 0.7895, 0.0222], ["Cr", "1a", 0, 0, 0], ["C", "2i", 0.152, 0.3505, 0.4697], ["C", "2i", 0.3191, 0.2713, 0.4517], ["C", "2i", 0.3427, 0.7217, 0.4025], ["C", "2i", 0.3643, 0.8381, 0.0278], ["C", "2i", 0.3861, 0.8918, 0.5964], ["C", "2i", 0.4224, 0.0254, 0.238], ["C", "2i", 0.4923, 0.6406, 0.3777], ["Cl", "2i", 0.1129, 0.2069, 0.8883]], "relaxed_in": "r²SCAN+rVV10", "starting_structure": "a measured one from the Crystallography Open Database"}, "ground_state": {"method": "r²SCAN+rVV10", "program": "our DFT code", "energy_above_hull_meV_per_atom": 133, "magnetic_order": "ferromagnetic", "kind_of_order_is_decided_in_this_method": false}, "notes_on_the_results": {"notes": ["What a shell has below the lowest energy that is counted, as in the 2s bands of N, O and F, is left out, so its count can be short. That limit may run through a band here, so the marks and centres of N 2p may depend on it.", "The remaining notes are on the crystal's structure and ground state.", "Its volume ends 7% smaller than in the measured structure from which it began. The calculation leaves out thermal and zero-point expansion.", "The magnetic order is undecided, since the lowest states are too close to rank with confidence. The spins lie 7.5 Å or more apart and hardly couple, so they would be paramagnetic at all but the lowest temperatures.", "The gap depends on the order: in r²SCAN+rVV10 and on the same k-points, another state, with opposed spins and no net moment, has a gap that is 0.11 eV wider."]}, "run_times": {"this_property": ["Our DFT code, r²SCAN+rVV10 single point with density of states (37 atoms, 4×4×4 k-mesh, 648-point k-mesh for the density of states, spin-polarised): 3.0 min on 16 vCPUs (Intel Xeon)."]}}